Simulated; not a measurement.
{"formula": "Sc4CoRh2Au", "space_group": "R-3m", "property": "relaxed structure and formation energy", "method": {"name": "r²SCAN", "program": "dft", "known_error": "On magnetic metals in our tests, it missed measured formation enthalpies by 0.08 eV per atom and volumes by 2% on average. Its competing phases and elements may have used any of our builds. Put on one zero, their energies agreed within 0.13 meV per atom in nine of ten, but about one magnetic run in fifty ended in another state."}, "notes": ["A learned potential took the relaxation's first steps, and DFT finished it. No distortion of lower symmetry was looked for, except any that an order of spins or orbitals brings, so the crystal may be unstable against one.", "The values with spin–orbit coupling rest on a further run, with no atom moved and the spins started along c. All the others leave it out.", "The hull is built from a list of measured and predicted phases of these elements, in the same method. Most of those were relaxed by a learned potential and then loosely by DFT, which in a few left the potential's cell as it was.", "In our tests the cohesive energies of 22 transition metals missed by 0.4 eV per atom on average, and a compound carries its elements' errors in proportion.", "The states at the Fermi level are averaged over about 0.1 eV.", "A label such as Sc1 counts that element's sites, in the structure's order.", "Our list of phases has no other structure of this formula, so none was compared.", "r²SCAN puts the magnetic metals Cr, Fe and Co too low in energy beside many of their compounds, so one that has been made can seem unstable, most of all where that element is among its competing phases. In our tests, the formation energies of CoSb, Co₂P, Zr₂Co, HfCo₂, FeGe, FeSi and Cr₃Si lay about 0.1 to 0.2 eV per atom above measured ones, but those of Pt's alloys with Cr or Fe (CrPt₃, FePt, FePt₃ and Fe₃Pt) lay about as far below.", "r²SCAN can give a metal moments that are too large, or that the real one lacks, and can choose the wrong order."], "caution": "Some of these results are doubtful; see the notes after them.", "structure": {"cell": {"a": 4.597, "c": 22.47}, "sites": [["Sc", "6c", 0, 0, 0.1211], ["Sc", "6c", 0, 0, 0.3715], ["Co", "3a", 0, 0, 0], ["Rh", "6c", 0, 0, 0.2503], ["Au", "3b", 0, 0, 0.5]], "relaxed_in": "r²SCAN", "before_relaxation": {"source": "a calculated one from the Alexandria database", "space_group": "R-3m", "cell": {"a": 4.604, "c": 22.496}, "sites": [["Sc", "6c", 0, 0, 0.1194], ["Sc", "6c", 0, 0, 0.3708], ["Co", "3a", 0, 0, 0], ["Rh", "6c", 0, 0, 0.2506], ["Au", "3b", 0, 0, 0.5]]}}, "values": {"formation_energy_eV_per_atom": -0.784, "energy_above_hull_meV_per_atom": 56, "cohesive_energy_eV_per_atom": 5.18, "band_gap_eV": 0.0, "states_at_fermi_level_per_eV_per_atom": 0.55, "unenhanced_sommerfeld_coefficient_mJ_per_K2_per_mol_of_atoms": 1.3, "density_g_per_cm3": 7.77, "volume_Å3_per_atom": 17.13, "magnetic_order": "antiferromagnetic", "kind_of_order_is_decided_in_this_method": false, "net_moment_μB_per_formula_unit": 0.0, "formation_energy_with_spin_orbit_eV_per_atom": -0.793, "band_gap_with_spin_orbit_eV": 0.0, "states_at_fermi_level_with_spin_orbit_per_eV_per_atom": 0.54, "dimensions_of_bonding": 3, "is_polar": false, "nearest_neighbours_Å": {"Sc–Co": 2.72, "Sc–Rh": 2.72, "Sc–Au": 2.84}, "neighbours": {"Sc1": "1 Co at 2.72 Å, 4 Rh (3 at 2.79 and 1 at 2.90 Å), 3 Au at 2.84 Å and 6 Sc (3 at 3.24 and 3 at 3.35 Å)", "Sc2": "4 Rh (1 at 2.72 and 3 at 2.84 Å), 3 Co at 2.79 Å, 1 Au at 2.89 Å and 6 Sc (3 at 3.16 and 3 at 3.24 Å)", "Co": "8 Sc (2 at 2.72 and 6 at 2.79 Å) and 6 Rh at 3.24 Å", "Rh": "8 Sc at 2.72 to 2.90 Å, 3 Co at 3.24 Å and 3 Au at 3.25 Å", "Au": "8 Sc (6 at 2.84 and 2 at 2.89 Å) and 6 Rh at 3.25 Å"}, "lowest_mixture_of_other_formulas": [{"formula": "ScRh", "space_group": "Pm-3m", "share_of_atoms": 0.5, "formation_energy_eV_per_atom": -1.075, "structure_is_from": "the Materials Project"}, {"formula": "Sc2CoAu", "space_group": "P4/mmm", "share_of_atoms": 0.5, "formation_energy_eV_per_atom": -0.604, "structure_is_from": "Alexandria"}], "energy_above_that_mixture_meV_per_atom": 56}, "notes_on_the_results": {"notes": ["The formation energy is relative to hcp Sc (ferromagnetic in r²SCAN, unlike the real metal; the moments lower that metal by about 40 meV per Sc atom), ferromagnetic fcc Co (lower in r²SCAN than its usual form), fcc Rh and fcc Au.", "The magnetic order is undecided, since the lowest states are too close to rank with confidence."]}, "run_times": {"relaxation_and_ground_state": ["The learned potential PET-OMat, first guess at the structure, which DFT may not use (8 atoms): 8 s on 4 vCPUs (Intel Xeon).", "r²SCAN single point, 4 runs: from 7 s (8 atoms, 256 k-points, light settings) to 21 s (16 atoms, 128 k-points, spin-polarised, light settings) on 4 vCPUs (AMD EPYC), summing to 47 s.", "r²SCAN single point, 5 runs (spin-polarised): from 13 s (8 atoms, 864 k-points) to 38 s (32 atoms, 64 k-points, light settings) on 16 vCPUs (AMD EPYC), summing to 2.2 min.", "r²SCAN relaxation (8 atoms, 256 k-points, spin-polarised, 5 steps): 13 s on 16 vCPUs (AMD EPYC).", "r²SCAN single point with band energies (16 atoms, 432 k-points, bands at 88 k-points, spin-polarised): 37 s on 16 vCPUs (AMD EPYC).", "r²SCAN single point with density of states (16 atoms, 100 k-points, 800-point k-mesh for the density of states, spin-polarised): 23 s on 16 vCPUs (AMD EPYC).", "r²SCAN+SOC single point with density of states (16 atoms, 100 k-points, 800-point k-mesh for the density of states): 85 s on 16 vCPUs (AMD EPYC).", "Together these used 82 vCPU-minutes."]}}